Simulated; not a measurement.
{"formula": "Y3Sc4Ir4", "space_group": "Immm", "property": "plasma frequency and Fermi velocity", "method": {"name": "r²SCAN", "program": "The DFT code and BoltzTraP2 26.3.1", "known_error": "In our tests on 28 metals, its plasma frequencies missed the measured ones by 13% in the median and were mostly too high, most of all in the magnets Fe and FeSn, at 1.7 and 2.6 times the measured."}, "notes": ["BoltzTraP2 interpolated the bands from 454 irreducible k-points. The sums over the Fermi surface are at 300 K, without spin–orbit coupling. The plasma frequency is Drude's, unscreened. All electrons are taken to have one mean free path λ, which isn't calculated. Correlations that make electrons heavier are left out."], "structure": {"cell": {"a": 3.865, "b": 8.248, "c": 14.752}, "sites": [["Y", "2a", 0, 0, 0], ["Y", "4j", 0.5, 0, 0.3927], ["Sc", "8l", 0, 0.3101, 0.332], ["Ir", "4h", 0, 0.2042, 0.5], ["Ir", "4i", 0, 0, 0.2346]], "relaxed_in": "r²SCAN", "starting_structure": "a calculated one from the Alexandria database"}, "values": {"plasma_frequency_eV": 2.35, "rms_fermi_velocity_1e5_m_per_s": 2.89, "resistivity_times_mean_free_path_1e-16_ohm_m2": 28.6, "lowest_plasma_frequency_eV": 1.85, "highest_plasma_frequency_eV": 2.74, "resistivity_times_mean_free_path_along_best_axis_1e-16_ohm_m2": 20.6, "resistivity_times_mean_free_path_along_worst_axis_1e-16_ohm_m2": 46.0}, "ground_state": {"method": "r²SCAN", "program": "dft", "energy_above_hull_meV_per_atom": 77, "magnetic_order": "none"}, "notes_on_the_results": {"notes": ["The plasma frequency is 2.74 eV along a, 2.36 along b and 1.85 along c, with a root mean square of 2.35. On their own k-mesh, these sums have 0.54 states per eV and atom at the Fermi level.", "The resistivity times λ is 20.6 × 10⁻¹⁶ Ω m² along a, 29.1 along b and 46.0 along c, with a harmonic mean of 28.6."]}, "run_times": {"this_property": ["r²SCAN single point with band energies, 5 runs (11 atoms, 225 k-points): from 11 s (bands at 77 k-points) to 26 s (bands at 320 k-points) on 16 vCPUs (AMD EPYC), summing to 91 s.", "BoltzTraP2, band interpolation and Boltzmann transport, 3 runs (11 atoms, 8 bands): from 3 s (77 irreducible k-points) to 4 s (188 irreducible k-points) on 4 vCPUs (AMD EPYC), summing to 10 s.", "Together these used 25 vCPU-minutes."]}}